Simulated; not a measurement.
{"formula": "GaSe", "space_group": "P-6m2", "property": "point defect", "of": {"defect": "As on Se's site", "site": ["Se", "2i", "2/3", "1/3", 0.1478]}, "method": {"name": "r²SCAN+rVV10 supercell at one k-point, searched from several starting structures in PBEsol, corrected for its size, and set against HSE06's band edges", "program": "VASP 6.6.1, with our DFT code for the band edges and the permittivity, and pydefect 0.10.1 for the correction", "known_error": "Twenty-four acceptors' levels were 0.26 eV from measured ones on average, and mostly too deep; formation energies were 0.5 eV off for Schottky and Frenkel pairs, nearly all in halides, and a like calculation of neutral oxygen vacancies was 0.8 eV off."}, "notes": ["Only the nearest neighbours are listed, so longer bonds may be left out.", "The remaining notes are on the crystal's structure and ground state.", "The gap in r²SCAN+rVV10 is typically 20 to 30% too narrow, by our tests."], "caution": "Some of these results are doubtful; see the notes after them.", "values": {"host_band_gap_eV": 1.84, "stable_charges": [0, -1], "transition_levels": [{"charges": "0/-1", "above_valence_band_eV": 0.06, "below_conduction_band_eV": 1.78, "kind": "shallow acceptor"}], "formation_energy_with_fermi_level_at_valence_band_top_eV": {"0": 1.28, "-1": 1.34}, "formation_energy_with_fermi_level_in_mid_gap_eV": 0.42, "growth_for_these_energies": {"favours_the_defect": "most", "chemical_potentials_from_elements_at_0_K_eV": {"As": -0.29, "Se": -0.77}, "in_equilibrium_with": ["solid GaAs from the Materials Project"]}}, "structure": {"cell": {"a": 3.755, "c": 16.06}, "sites": [["Ga", "2g", 0, 0, 0.0757], ["Ga", "2h", "1/3", "2/3", 0.4243], ["Se", "2g", 0, 0, 0.3523], ["Se", "2i", "2/3", "1/3", 0.1478]], "relaxed_in": "r²SCAN+rVV10", "starting_structure": "a measured one from the Crystallography Open Database"}, "ground_state": {"method": "r²SCAN+rVV10", "program": "our DFT code", "energy_above_hull_meV_per_atom": 0, "magnetic_order": "none"}, "notes_on_the_results": {"notes": ["Charges from +1 to −1 were calculated, in a supercell of 56 atoms whose images lie 9.9 Å apart. There, at one mean-value k-point, away from Γ, VASP relaxed eight defect structures with PBEsol, and then, with r²SCAN+rVV10, the best at each charge that the defect held. A relaxation stops, often at its first step in the second functional, once it is predicted to gain under 4 meV more in the first or 8 meV in the second, and that gain is counted. One that runs out of steps may have up to 50 meV left. The size correction (after Kumagai and Oba) uses a static permittivity taken as 6.1 to 10.4 by axis. In our DFT code's perturbation theory with r²SCAN a polar vibration is too near zero in frequency to fix the permittivity, and that vibration is taken as real and very soft. Of two sites it is on the one that is lowest at a charge of −1, by 0.04 eV in PBEsol. Its other charges were started only there, and on another site its levels may differ.", "Aligned by the mean electrostatic potential, HSE06's valence-band top lies 0.18 eV below r²SCAN+rVV10's, and its conduction-band bottom 0.26 eV above r²SCAN+rVV10's, whose gap is 1.40 eV with the supercell's settings. Unless it is said below, a deep level stays put while those edges move, so its depth changes by that edge's shift.", "The level (0/−1) is shallow: no deeper state of its hole was found by a search that began in PBEsol, and a hydrogen-like model with a calculated band mass of 0.34 free-electron masses binds it by roughly 0.061 eV.", "At a charge of −1, it has 3 Ga at 2.42 Å, where Se had 3 Ga at 2.46 Å.", "With the Fermi level at the valence-band top, the formation energy is 1.90 eV at a charge of +1. By these runs that charge is never stable, and in a larger cell the defect may not keep it.", "With the Fermi level less than 0.50 eV below the conduction-band bottom its energy is below zero, so it would form until it had pushed the Fermi level back."]}, "run_times": {"this_property": ["Our DFT code, r²SCAN single point, 2 runs (8 atoms): 8 s (72 k-points) and 13 s (300 k-points) on 4 vCPUs (AMD EPYC).", "Our DFT code, r²SCAN single point with band energies, 3 runs (8 atoms): from 9 s (128 k-points, bands at 4 k-points) to 17 s (72 k-points, bands at 56 k-points) on 4 vCPUs (AMD EPYC), summing to 36 s.", "Our DFT code, HSE06 single point with band energies (8 atoms, 98 k-points, bands at 3 k-points): 63 s on 16 vCPUs (AMD EPYC).", "Our DFT code, r²SCAN DFPT Γ-point phonons, permittivity and Born charges with their ground state (8 atoms, 128 k-points, 432-point k-mesh for the density and further k-points of its own for the field's response): 59 s on 16 vCPUs (AMD EPYC).", "pydefect, finite-size charge corrections, 7 runs: 2 to 3 s each on 4 vCPUs (Intel Xeon), summing to 15 s.", "Its runs, timed or not, include those on the perfect crystal, and any on an element, but not those behind its hull of competing phases."]}}